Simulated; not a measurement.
{"formula": "ScZnGa", "space_group": "P6_3/mmc", "property": "electric field gradients and quadrupole couplings", "method": {"name": "r²SCAN", "program": "dft", "known_error": "In our tests on 74 crystals, 83 quadrupole couplings of various elements lay typically 10% from the measured ones, and within 25% four times in five, though small ones can be far off."}, "notes": ["The gradients are for atoms at rest. Vzz is the tensor's principal value of largest size. A coupling is the size of eQVzz/h, for the isotope's tabulated quadrupole moment Q (Stone, IAEA, INDC(NDS)-0833, 2021)."], "caution": "Some of these results are doubtful; see the notes after them.", "values": {"sites": {"Sc": {"Vzz_1e21_V_per_m2": -2.21, "asymmetry": 0.0, "isotope": "45Sc", "quadrupole_coupling_size_MHz": 11.8, "highest_NQR_line_MHz": 2.52}, "Zn": {"Vzz_1e21_V_per_m2": 5.55, "asymmetry": 0.0, "isotope": "67Zn", "quadrupole_coupling_size_MHz": 16.4, "highest_NQR_line_MHz": 4.91}, "Ga": {"Vzz_1e21_V_per_m2": 5.93, "asymmetry": 0.0, "Vzz_axis": "along c", "isotope": "69Ga", "quadrupole_coupling_size_MHz": 24.5, "highest_NQR_line_MHz": 12.3}}}, "structure": {"cell": {"a": 4.273, "c": 6.563}, "sites": [["Sc", "2a", 0, 0, 0], ["Zn", "2c", "1/3", "2/3", 0.25], ["Ga", "2d", "1/3", "2/3", 0.75]], "relaxed_in": "r²SCAN", "starting_structure": "a calculated one from the Alexandria database"}, "ground_state": {"method": "r²SCAN", "program": "dft", "energy_above_hull_meV_per_atom": 41, "magnetic_order": "none"}, "notes_on_the_results": {"notes": ["By Löwdin's projections, Ga's p orbital along the axis of Vzz holds 1.01 electrons, and the two across it 1.10 each on average. These counts move charge from anions to cations, so they compare only between sites with like neighbours, and to about 0.03 electron. In our tests an imbalance of under 0.2 electron followed the gradient poorly.", "At Sc and Zn, a coarser mesh of k-points may change the gradient by up to a quarter, or by 0.04 × 10²¹ V/m² where it is small.", "The remaining notes are on the crystal's structure and ground state.", "The crystal lies 41 meV per atom above another structure of this formula, one from our own calculations in space group P6_3mc."]}, "run_times": {"this_property": ["r²SCAN single point with electric field gradients, 2 runs (6 atoms): 18 s (2,250 k-points) and 26 s (4,693 k-points) on 4 vCPUs (AMD EPYC).", "r²SCAN single point (6 atoms, 1,152 k-points): 14 s on 4 vCPUs (AMD EPYC).", "Together these used 3.9 vCPU-minutes."]}}